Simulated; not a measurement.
{"series": "Ru(PhEt)(chd)* → Ru(cyclo[CH2CHCHCHCHCH])(PhEt)* + H* (PhEt is ethylbenzene, C8H10) (chd is 1,3-cyclohexadiene, C6H8) on Ru(0001)", "what_changes": "the layer that covers the face", "about": "These values are gathered from the members' own records, and the series may have further members that aren't given here. A pair of members is compared in the methods that have both. The methods disagree on it if two put it in opposite orders, each by more than any stated margin, and it's otherwise too close to tell if one is within that margin. Signs are counted likewise. A percentage is null where the mean size is within the margin. Agreement between methods doesn't show that they're right.", "quantities": [{"quantity": "the top above the free molecule, in eV", "methods_and_checks": ["Plane-wave PAW DFT. rev-vdW-DF2 made the structures and vibrations, from starts that learned potentials proposed, and r²SCAN+rVV10, optB88-vdW and RPBE are single points on those structures. optB88-vdW is close kin to rev-vdW-DF2, so their agreement shows little. RPBE has no dispersion, so it binds large fragments too weakly, to the slab and to each other. A star marks what is adsorbed. Energies are electronic, with no zero-point energy unless they say so. PET-MAD ran with D3 dispersion. A covered cell keeps its whole layer, and no barrier to getting through that is counted. Against 15 barriers of small molecules on Ru, Rh, Ir and NiAl, derived from measurements (three are those of functionals that match molecular beams, one of them RPBE), the mean absolute error was 0.41 eV (46% of the mean size) in rev-vdW-DF2, 0.50 (55%) in r²SCAN+rVV10, 0.35 (39%) in optB88-vdW and 0.16 (18%) in RPBE. On average rev-vdW-DF2 put the 7 from the gas 0.56 eV (77%) too low, the 5 splittings on the surface 0.29 eV (31%) too low and the 3 recombinations 0.28 eV (22%) too high. In rev-vdW-DF2, 29 differences between them of over 0.2 eV (0.87 on average) were 58% off, and 86% had the right sign. So rev-vdW-DF2 missed our pass mark (0.2 eV and 25%, with differences under 50% off and 85% right in sign). RPBE met it. Trends between faces are barely tested. No measured case had a halogen, a precursor or a large ligand, or was on Mo or a silicide. That check is of clean faces. Among spectators only two values were checked, water's binding among O on Ru and CO's barrier to burning among O on Rh (with 0.44 of a layer, against the measured 0.5), and the mean absolute error was 0.18 eV (20% of the mean size) in rev-vdW-DF2, 0.33 (37%) in r²SCAN+rVV10, 0.18 (21%) in optB88-vdW and 0.27 (30%) in RPBE. These are too few for a pass."], "members": [{"member": "none", "r²SCAN+rVV10": -1.05, "optB88-vdW": -0.81, "RPBE": 0.9}, {"member": "PhEt*, 1 in the cell, or 0.6 a nm² (PhEt is ethylbenzene, C8H10)", "note": "Its own record lists doubts.", "rev-vdW-DF2": -0.61, "r²SCAN+rVV10": -0.9, "optB88-vdW": -0.72, "RPBE": 1.34}, {"member": "PhEt*, 2 in the cell, or 1.3 a nm² (PhEt is ethylbenzene, C8H10)", "note": "Its own record lists doubts.", "rev-vdW-DF2": -0.54, "r²SCAN+rVV10": -0.8, "optB88-vdW": -0.71, "RPBE": 1.69}, {"member": "NH*, 6 in the cell, or 3.8 a nm²", "note": "Its own record lists doubts.", "rev-vdW-DF2": -0.23, "r²SCAN+rVV10": -0.54, "optB88-vdW": -0.3, "RPBE": 1.71}, {"member": "H*, 8 in the cell, or 5.0 a nm²", "note": "Its own record lists doubts.", "rev-vdW-DF2": -0.66, "r²SCAN+rVV10": -0.97, "optB88-vdW": -0.71, "RPBE": 1.26}, {"member": "O*, 8 in the cell, or 5.0 a nm²", "note": "Its own record lists doubts.", "rev-vdW-DF2": -0.37, "r²SCAN+rVV10": -0.64, "optB88-vdW": -0.43, "RPBE": 1.63}, {"member": "CO*, 12 in the cell, or 7.5 a nm²", "note": "Its own record lists doubts.", "rev-vdW-DF2": -1.31, "r²SCAN+rVV10": -1.56, "optB88-vdW": -1.39, "RPBE": 1.19}, {"member": "NH*, 12 in the cell, or 7.5 a nm²", "note": "Its own record lists doubts. ", "rev-vdW-DF2": -0.17, "r²SCAN+rVV10": -0.49, "optB88-vdW": -0.28, "RPBE": 1.76}, {"member": "O*, 12 in the cell, or 7.5 a nm²", "note": "Its own record lists doubts.", "rev-vdW-DF2": -1.07, "r²SCAN+rVV10": -1.36, "optB88-vdW": -1.27, "RPBE": 0.7}, {"member": "H*, 16 in the cell, or 10.1 a nm²", "note": "Its own record lists doubts.", "rev-vdW-DF2": -0.4, "r²SCAN+rVV10": -0.67, "optB88-vdW": -0.47, "RPBE": 1.48}]}]}